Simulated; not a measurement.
{"formula": "Y2HfAs3", "space_group": "P-3m1", "property": "orbital make-up of the electronic states", "method": {"name": "r²SCAN, with Löwdin's projections of the states", "program": "our DFT code", "known_error": "In our tests on 61 crystals, our DFT code and VASP agreed within 0.05 eV on a centre and 1 point on a share nine times in ten, but another choice of orbitals often changes a share by 10 to 60% of itself, and typically moves a centre by 0.1 eV, or by 0.3 for an early metal's d and 0.7 for a metal's p."}, "notes": ["Our DFT code projects the states on free atoms' orbitals, made orthogonal by Löwdin's method, and our own script averages over energy, so counts and shares are approximate.", "A shell's centre is the mean energy of the middle 80% of its filled states, over all its element's atoms, and its marks are the means around their 10% and 90% points. Its count includes its share of the bonds, so a formally empty shell has one too.", "Energies are from the Fermi level, and states are counted down to −17 eV. A shell may have gaps between its marks, so its centre is a mean and needn't be a level. Weight in a distant band can pull a mark far out, and the centre too.", "Densities of states are of both spins, and are converged to about 5%, except beside narrow peaks and in dips. Those at the Fermi level are averaged over about 0.1 eV, so beside a steep edge they take in its tail.", "The rest of the states lies in shells that aren't named, such as most elements' outer s, or in no orbital, as between the atoms. Most metals' empty p shells aren't projected on, so their neighbours' counts and shares take in part of that weight.", "The d shell of Y is wide enough to take in part of the neighbours' states, so its weight in the filled states and at the Fermi level can be too high.", "These states are calculated without spin–orbit coupling, which would split Hf 5d."], "structure": {"cell": {"a": 3.996, "c": 9.86}, "sites": [["Y", "2d", "1/3", "2/3", 0.3278], ["Hf", "1a", 0, 0, 0], ["As", "1b", 0, 0, 0.5], ["As", "2d", "1/3", "2/3", 0.8482]], "relaxed_in": "r²SCAN", "starting_structure": "a calculated one from the Open Quantum Materials Database"}, "values": {"filled_shells": {"Y 4d": {"electrons_per_atom": 2.0, "centre_eV": null, "lower_mark_eV": null, "upper_mark_eV": -1.3}, "Hf 5d": {"electrons_per_atom": 2.9, "centre_eV": null, "lower_mark_eV": null, "upper_mark_eV": -0.7}, "As 4s": {"electrons_per_atom": 1.5, "centre_eV": -11.4, "lower_mark_eV": -12.2, "upper_mark_eV": -10.2}, "As 4p": {"electrons_per_atom": 3.9, "centre_eV": -3.35, "lower_mark_eV": -5.0, "upper_mark_eV": -1.9}}, "states_at_the_fermi_level_per_eV_per_atom": 0.25, "mean_states_per_eV_per_atom_in_ranges_from_the_fermi_level": {"−1.5 to 0 eV": 0.15, "−0.3 to 0 eV": 0.22, "0 to 0.3 eV": 0.32, "0 to 1.5 eV": 0.43}, "shares_at_the_fermi_level_percent": {"Hf 5d": 48, "Y 4d": 30, "As 4p": 16, "As 4s": 1, "the rest": 5}, "states_at_the_fermi_level_per_eV_per_atom_of_its_element": {"Y 4d": 0.23, "Hf 5d": 0.72, "As 4s": 0.003, "As 4p": 0.08}}, "ground_state": {"method": "r²SCAN", "program": "our DFT code", "energy_above_hull_meV_per_atom": 11, "magnetic_order": "none"}, "notes_on_the_results": {"notes": ["Part of Y 4d lies far down, among the s bands, which pull its lower mark down to −9.7 eV, and can pull its centre too, which comes out at −3.52 eV, so neither is given as a value.", "Part of Hf 5d lies far down, among the s bands, which pull its lower mark down to −9.0 eV, and can pull its centre too, which comes out at −3.55 eV, so neither is given as a value.", "Within 1.5 eV of the Fermi level the density of states, per eV and atom and averaged over about 0.1 eV, is highest (0.73) at the upper end of that range. Within 1.5 eV of the Fermi level it is lowest (0.11) at −1.10 eV."]}, "run_times": {"this_property": ["Our DFT code, r²SCAN single point with density of states (6 atoms, 400 k-points, 2,527-point k-mesh for the density of states): 13 s on 16 vCPUs (AMD EPYC)."]}}